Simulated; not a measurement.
{"formula": "Mg2AgAu4Zn", "space_group": "P4/mmm", "property": "electric field gradients and quadrupole couplings", "method": {"name": "r²SCAN", "program": "dft", "known_error": "These runs use's own PAW data, which differ from the ground state's."}, "notes": ["The gradients are for atoms at rest. Vzz is the tensor's principal value of largest size. A coupling is the size of eQVzz/h, for the isotope's tabulated quadrupole moment Q (Stone, IAEA, INDC(NDS)-0833, 2021). A site's number counts its element's sites in the structure's order.", "Spin–orbit coupling is left out, which can move the gradients at and beside Au. In our tests it moved some heavy elements' by next to nothing, and Bi's in Bi₂Se₃ by over half."], "caution": "Some of these results are doubtful; see the notes after them.", "values": {"sites": {"Mg1": {"Vzz_1e21_V_per_m2": 0.0}, "Mg2": {"Vzz_1e21_V_per_m2": -0.01}, "Ag": {"Vzz_1e21_V_per_m2": -2.0, "asymmetry": 0.0}, "Au": {"Vzz_1e21_V_per_m2": 3.8, "asymmetry": 0.63, "Vzz_axis": "along c", "isotope": "197Au", "quadrupole_coupling_size_MHz": 50.3, "highest_NQR_line_MHz": 26.8}, "Zn": {"Vzz_1e21_V_per_m2": 0.42, "asymmetry": 0.0, "isotope": "67Zn", "quadrupole_coupling_size_MHz": 1.24, "highest_NQR_line_MHz": 0.371}}}, "structure": {"cell": {"a": 4.415, "c": 6.95}, "sites": [["Mg", "1a", 0, 0, 0], ["Mg", "1d", 0.5, 0.5, 0.5], ["Ag", "1b", 0, 0, 0.5], ["Au", "4i", 0, 0.5, 0.2355], ["Zn", "1c", 0.5, 0.5, 0]], "relaxed_in": "r²SCAN", "starting_structure": "a calculated one from the Open Quantum Materials Database"}, "ground_state": {"method": "r²SCAN", "program": "dft", "energy_above_hull_meV_per_atom": 4, "magnetic_order": "none"}, "notes_on_the_results": {"notes": ["At Au, a coarser mesh of k-points changes the gradient by 23%.", "By Löwdin's projections in the DFT code, Au's d orbitals hold 9.82 electrons, and dxy + dx²−y² − (dxz + dyz)/2 − dz² is 0.00, with z along the axis of Vzz. These counts move charge from anions to cations, so they compare only between sites with like neighbours, and to about 0.03 electron. A positive imbalance makes Vzz more positive, but uneven p orbitals, which aren't counted, often outweigh it.", "At Mg1, Vzz is under 0.005 in size, and is counted as zero.", "The gradient at Au is less sure than the known error says. Those of linear gold(I) were 11 to 38% too small, and those of square-planar gold(III) up to 1.9 mm/s off, most of all where the measured one is near zero.", "At Mg2, Ag and Zn, a coarser mesh of k-points may change the gradient by up to a quarter, or by 0.04 × 10²¹ V/m² where it is small.", "At Mg2 the asymmetry comes out as 0.00, and 25Mg's coupling and highest NQR line as 0.057 and 0.017 MHz. Only Vzz is given as a value, and it shows only that the gradient is near zero, since in a metal so small a one may be mostly the k-mesh's noise."]}, "run_times": {"this_property": ["r²SCAN single point with electric field gradients (8 atoms, 2,904 k-points): 4.7 min on 4 vCPUs (Intel Xeon).", "r²SCAN single point with electric field gradients on a coarser k-mesh as a check (8 atoms, 1,400 k-points): 35 s on 4 vCPUs (Intel Xeon).", "r²SCAN single point (8 atoms, 640 k-points): 23 s on 4 vCPUs (AMD EPYC).", "Together these used 23 vCPU-minutes."]}}